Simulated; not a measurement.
{"formula": "MgZrTi", "space_group": "P4/nmm", "property": "orbital make-up of the electronic states", "method": {"name": "r²SCAN, with Löwdin's projections of the states", "program": "our DFT code", "known_error": "In our tests on 61 crystals, our DFT code and VASP agreed within 0.05 eV on a centre and 1 point on a share nine times in ten, but another choice of orbitals often changes a share by 10 to 60% of itself, and typically moves a centre by 0.1 eV, or by 0.3 for an early metal's d and 0.7 for a metal's p."}, "notes": ["Our DFT code projects the states on free atoms' orbitals, made orthogonal by Löwdin's method, and our own script averages over energy, so counts and shares are approximate.", "A shell's centre is the mean energy of the middle 80% of its filled states, over all its element's atoms, and its marks are the means around their 10% and 90% points. Its count includes its share of the bonds, so a formally empty shell has one too.", "Energies are from the Fermi level, and states are counted down to −17 eV. A shell may have gaps between its marks, so its centre is a mean and needn't be a level. Weight in a distant band can pull a mark far out, and the centre too.", "Densities of states are of both spins, and are converged to about 5%, except beside narrow peaks and in dips. Those at the Fermi level are averaged over about 0.1 eV, so beside a steep edge they take in its tail.", "The rest of the states lies in shells that aren't named, such as most elements' outer s, or in no orbital, as between the atoms. Most metals' empty p shells aren't projected on, so their neighbours' counts and shares take in part of that weight."], "values": {"filled_shells": {"Zr 4d": {"electrons_per_atom": 3.4, "centre_eV": -1.31, "lower_mark_eV": -2.7, "upper_mark_eV": -0.3}, "Ti 3d": {"electrons_per_atom": 2.9, "centre_eV": -1.17, "lower_mark_eV": -2.4, "upper_mark_eV": -0.2}}, "states_at_the_fermi_level_per_eV_per_atom": 0.98, "mean_states_per_eV_per_atom_in_ranges_from_the_fermi_level": {"−1.5 to 0 eV": 1.11, "−0.3 to 0 eV": 0.96, "0 to 0.3 eV": 0.79, "0 to 1.5 eV": 1.07}, "shares_at_the_fermi_level_percent": {"Ti 3d": 41, "Zr 4d": 39, "the rest": 21}, "states_at_the_fermi_level_per_eV_per_atom_of_its_element": {"Zr 4d": 1.14, "Ti 3d": 1.19}}, "structure": {"origin_choice": 2, "cell": {"a": 3.023, "c": 13.718}, "sites": [["Mg", "2c", 0.25, 0.25, 0.0894], ["Zr", "2c", 0.25, 0.25, 0.7254], ["Ti", "2c", 0.25, 0.25, 0.4299]], "relaxed_in": "r²SCAN", "starting_structure": "a calculated one from the Alexandria database"}, "ground_state": {"method": "r²SCAN", "program": "our DFT code", "energy_above_hull_meV_per_atom": 31, "magnetic_order": "none"}, "notes_on_the_results": {"notes": ["Within 1.5 eV of the Fermi level the density of states, per eV and atom and averaged over about 0.1 eV, is highest (2.21) at +1.05 eV. It stays above half of that from +0.83 to +1.28 eV. Within 1.5 eV of the Fermi level it is lowest (0.57) at +0.50 eV."]}, "run_times": {"this_property": ["Our DFT code, r²SCAN single point with density of states (6 atoms, 432 k-points, 2,420-point k-mesh for the density of states): 30 s on 4 vCPUs (AMD EPYC)."]}}